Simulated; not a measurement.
{"formula": "Li5V7O12", "space_group": "P1", "property": "orbital make-up of the electronic states", "method": {"name": "r²SCAN+U (U = 1 eV on V), with Löwdin's projections of the states", "program": "our DFT code", "known_error": "In our tests on eleven compounds of Cr to Ni, VASP's U, which acts on other orbitals than our DFT code's, gave the d states 1 to 9 points more of the valence edge, in one made the lowest empty state another band's, and moved the d states' centre up by up to 0.4 eV and the anion's p down by up to 0.6 in the five where those were compared, while another choice of orbitals often changes a share by 10 to 60% of itself."}, "notes": ["Our DFT code projects the states on free atoms' orbitals, made orthogonal by Löwdin's method, and our own script averages over energy, so counts and shares are approximate.", "A shell's centre is the mean energy of the middle 80% of its filled states, over all its element's atoms, and its marks are the means around their 10% and 90% points. Its count includes its share of the bonds, so a formally empty shell has one too.", "What a shell has below the lowest energy that is counted, as in the 2s bands of N, O and F, is left out, so its count can be short.", "Energies are from the valence-band top, and states are counted down to −12 eV. A shell may have gaps between its marks, so its centre is a mean and needn't be a level. Weight in a distant band can pull a mark far out, and the centre too.", "The U lowers the filled states of the shell that it acts on and raises the empty ones, so these figures depend on its size.", "The shares of the highest filled and the lowest empty state are means over any states that are degenerate with them. Those within 0.3 eV can differ, since a flatter band nearby can outweigh that state.", "The rest of the states lies in shells that aren't named, such as most elements' outer s, or in no orbital, as between the atoms. Most metals' empty p shells aren't projected on, so their neighbours' counts and shares take in part of that weight.", "The remaining notes are on the crystal's structure and ground state.", "In our tests on oxides, the gap in r²SCAN with a U missed measured ones by 0.5 eV on average, and was about as often too wide as too narrow.", "r²SCAN+U can choose the wrong magnetic order, or give one to a crystal that really has none.", "With a U, an order of the d orbitals can distort a crystal far more than it really does."], "caution": "The crystal's structure or ground state is in some doubt; see the notes after the results.", "structure": {"cell": {"a": 5.052, "b": 5.077, "c": 9.792, "alpha": 85.57, "beta": 79.57, "gamma": 60.18}, "sites": [["Li", "1a", 0, 0, 0], ["Li", "1a", 0.0837, 0.322, 0.7556], ["Li", "1a", 0.33, 0.328, 0.0002], ["Li", "1a", 0.5075, 0.9766, 0.5125], ["Li", "1a", 0.8447, 0.3101, 0.5145], ["V", "1a", 0.174, 0.6373, 0.5082], ["V", "1a", 0.2465, 0.0016, 0.2545], ["V", "1a", 0.4226, 0.6534, 0.7566], ["V", "1a", 0.5881, 0.308, 0.261], ["V", "1a", 0.675, 0.6548, 0.0033], ["V", "1a", 0.7447, 0.9953, 0.7563], ["V", "1a", 0.927, 0.6409, 0.2572], ["O", "1a", 0.0217, 0.6753, 0.8784], ["O", "1a", 0.1288, 0.9594, 0.6375], ["O", "1a", 0.2014, 0.3194, 0.3878], ["O", "1a", 0.3144, 0.6503, 0.1331], ["O", "1a", 0.3902, 0.977, 0.8759], ["O", "1a", 0.4696, 0.321, 0.6397], ["O", "1a", 0.5262, 0.6612, 0.3798], ["O", "1a", 0.6443, 0.9688, 0.1307], ["O", "1a", 0.6963, 0.345, 0.8799], ["O", "1a", 0.801, 0.6569, 0.6328], ["O", "1a", 0.8869, 0.9699, 0.382], ["O", "1a", 0.958, 0.3224, 0.1287]], "relaxed_in": "r²SCAN+U (U = 1 eV on V)", "starting_structure": "a calculated one from the Materials Project"}, "values": {"filled_shells": {"V 3d": {"electrons_per_atom": 3.3, "centre_eV": -2.77, "lower_mark_eV": -6.5, "upper_mark_eV": -0.5}, "O 2p": {"electrons_per_atom": 5.1, "centre_eV": -5.2, "lower_mark_eV": -6.9, "upper_mark_eV": -3.3}}, "shares_within_0.3_eV_of_the_valence_band_top_percent": {"V 3d": 82, "O 2p": 16, "the rest": 1}, "shares_within_0.3_eV_of_the_conduction_band_bottom_percent": {"V 3d": 88, "O 2p": 11, "the rest": 1}, "shares_of_the_highest_filled_state_percent": {"V 3d": 87, "O 2p": 12, "the rest": 1}, "shares_of_the_lowest_empty_state_percent": {"V 3d": 89, "O 2p": 10, "the rest": 1}}, "ground_state": {"method": "r²SCAN+U", "program": "our DFT code", "energy_above_hull_meV_per_atom": 5, "magnetic_order": "antiferromagnetic"}, "notes_on_the_results": {"notes": ["The remaining notes are on the crystal's structure and ground state.", "The crystal's relaxation began in space group C2 with 24 atoms in the primitive cell, and didn't keep that symmetry.", "The electrons with a U may settle in several states, and this is the lowest that a search found in this cell."]}, "run_times": {"this_property": ["Our DFT code, r²SCAN+U single point with density of states (48 atoms, 72 k-points, 462-point k-mesh for the density of states, spin-polarised): 24 min on 16 vCPUs (Intel Xeon)."]}}